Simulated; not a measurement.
{"formula": "Sc2O3", "space_group": "C2/m", "property": "point defect", "of": {"defect": "Cl on O's site", "site": ["O", "2a", 0, 0, 0]}, "method": {"name": "r²SCAN supercell at one k-point, searched from several starting structures in PBEsol, corrected for its size, and set against HSE06's band edges", "program": "VASP 6.6.1, with our DFT code for the band edges and the permittivity, and pydefect 0.10.1 for the correction"}, "notes": ["The remaining notes are on the crystal's structure and ground state.", "The gap in r²SCAN is typically 20 to 30% too narrow, by our tests."], "caution": "Some of these results are doubtful; see the notes after them.", "values": {"host_band_gap_eV": 5.23, "stable_charges": [1, 0], "further_charges_may_be_stable": true, "transition_levels": [{"charges": "+1/0", "above_valence_band_eV": null, "below_conduction_band_eV": null}], "formation_energy_with_fermi_level_at_valence_band_top_eV": {"+1": -2.33, "0": null}, "formation_energy_with_fermi_level_in_mid_gap_eV": 0.28, "growth_for_these_energies": {"favours_the_defect": "most", "chemical_potentials_from_elements_at_0_K_eV": {"Cl": -3.61, "O": -6.26}, "in_equilibrium_with": ["solid Sc₂O from OQMD", "solid Sc₃O₄Cl from OQMD"]}, "unpaired_electrons": {"+1": 0, "0": 1}}, "structure": {"cell": {"a": 13.244, "b": 3.192, "c": 7.995, "beta": 100.61}, "sites": [["Sc", "4i", 0.1358, 0, 0.4867], ["Sc", "4i", 0.1917, 0, 0.1365], ["Sc", "4i", 0.4689, 0, 0.184], ["O", "2a", 0, 0, 0], ["O", "4i", 0.033, 0, 0.6586], ["O", "4i", 0.2907, 0, 0.3785], ["O", "4i", 0.3263, 0, 0.0349], ["O", "4i", 0.3741, 0, 0.7206]], "relaxed_in": "r²SCAN", "starting_structure": "a calculated one from the Open Quantum Materials Database"}, "ground_state": {"method": "r²SCAN", "program": "our DFT code", "energy_above_hull_meV_per_atom": 66, "magnetic_order": "none"}, "notes_on_the_results": {"notes": ["Charges from +1 to −1 were calculated, in a supercell of 75 atoms whose images lie 9.5 Å apart. There, at one mean-value k-point, away from Γ, VASP relaxed twelve defect structures with PBEsol, and then, with r²SCAN, the best at each charge that the defect held. A relaxation stops, often at its first step in the second functional, once it is predicted to gain under 4 meV more in the first or 8 meV in the second, and that gain is counted. One that runs out of steps may have up to 50 meV left. The size correction (after Kumagai and Oba) uses a static permittivity of 22 to 26 by axis. Of three sites it is on the one that is lowest at a charge of +1, by 0.13 and 0.75 eV in PBEsol. Its other charges were started only there, and on another site its levels may differ. Of the five sites that O has, only three were calculated.", "Aligned by the mean electrostatic potential, HSE06's valence-band top lies 0.66 eV below r²SCAN's, and its conduction-band bottom 0.50 eV above r²SCAN's, whose gap is 4.06 eV with the supercell's settings. Unless it is said below, a deep level stays put while those edges move, so its depth changes by that edge's shift.", "It isn't known whether the defect can turn negative.", "At a charge of +1, it has 6 Sc at 2.54 to 2.65 Å and 10 O at 2.83 to 3.00 Å, where O had 6 Sc at 2.26 to 2.57 Å and 10 O at 2.84 to 2.99 Å. At a charge of 0 the defect has the localised electron. 26% of its orbital is on one Sc, with 36% in all on three more Sc nearby. The first Sc's 6 bonds to O, of 2.04 to 2.33 Å, change by between −0.02 and +0.06 Å, and its bond to Cl, of 2.65 Å, shortens by 0.01 Å.", "The following capture's numbers are only for information, and aren't settled, since the energy of one of its two charges isn't. At a charge of 0 the defect can capture a hole from the valence-band top, which frees 4.84 eV. The atoms then move, by 0.9 amu^½ Å in mass-weighted distance, and give 0.50 eV to phonons, so the emission peaks at 4.33 eV. Of that relaxation, 0.29 eV is the correction for the cell's size, mostly for the ions' polarisation beyond it. The motion and its forces are only those within the cell. By the forces that set off that motion, the phonons' mean energy is 68 meV, and so the Huang–Rhys factor is 7.4. That makes the band 0.44 eV wide at half its height in the cold, and 0.47 eV at 300 K. The two states' parabolas cross 9.3 eV up, which is the classical barrier to capture without light. Any error in HSE06's gap passes into these energies.", "At a charge of −1 the extra electrons spread widely from each of the search's usual starting structures that settled in PBEsol, whose conduction band lies too low. So four distorted starting structures were relaxed again at a k-point where that band lies 0.12 eV higher. None gave a settled structure with those electrons localised in the gap. A DX centre isn't ruled out.", "At a charge of 0 the electron is loosely trapped. In our tests such ones came out up to 1.1 eV deeper than in HSE06, so that charge's energy and levels aren't settled.", "These numbers aren't settled, and are only for information. With the Fermi level at the valence-band top, the formation energy came out at 2.50 eV at a charge of 0. A localised carrier's energy is from an orbital of the distorted cell without it, and moves with its band edge from r²SCAN to HSE06. Counted from the valence-band top, the runs put the level (+1/0) at 4.84 eV.", "Cl₂ and O₂ are taken as no richer than at 1000 K and 1 bar, and all else is at 0 K. With the Fermi level less than 2.33 eV above the valence-band top its energy is below zero, so it would form until it had pushed the Fermi level back.", "Only the nearest neighbours are listed, so longer bonds may be left out. HSE06 often makes so wide a gap too narrow, by a few tenths of an eV or, in the widest, by over 2 eV, so levels may lie further from one edge or both than is given, and one just inside the true gap may be missed. The edges' error also passes into the formation energies of charged states, and of those with a shallow or localised carrier.", "The remaining notes are on the crystal's structure and ground state.", "The crystal lies 66 meV per atom above another structure of this formula, a measured one (COD 4501808) in space group Ia-3."], "on_the_method": {"known_error": "Twenty donors' levels were 0.15 eV from measured ones on average, but the seven deeper than 0.1 eV were 0.4 off and the worst 1.4; formation energies were 0.5 eV off for Schottky and Frenkel pairs, nearly all in halides, and a like calculation of neutral oxygen vacancies was 0.8 eV off."}}, "run_times": {"this_property": ["Our DFT code, r²SCAN single point (15 atoms, 60 k-points): 5 s on 4 vCPUs (Intel Xeon 6975P-C).", "Our DFT code, HSE06 single point with band energies (15 atoms, 36 k-points, bands at 4 k-points): 59 s on 16 vCPUs (AMD EPYC).", "Our DFT code, r²SCAN single point with band energies (15 atoms, 144 k-points, bands at 4 k-points): 13 s on 4 vCPUs (Intel Xeon 6975P-C).", "Our DFT code, r²SCAN DFPT Γ-point phonons, permittivity and Born charges with their ground state (15 atoms, 60 k-points, further k-points of its own for the field's response): 23 s on 16 vCPUs (AMD EPYC).", "pydefect, finite-size charge corrections, 15 runs: 2 to 4 s each on 4 vCPUs (Intel Xeon), summing to 37 s.", "Its runs, timed or not, include those on the perfect crystal, and any on an element, but not those behind its hull of competing phases."]}}